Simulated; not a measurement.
{"formula": "Ca3ScPt4", "space_group": "P4/mmm", "property": "optical response and colour of a metal", "method": {"name": "r²SCAN", "program": "dft", "known_error": "In our tests on 21 metals, its reflectance near 633 nm missed the measured one by 4 percentage points in the median, but by 19 to 28 in copper, TiN and AuAl₂, and in an earlier test by 38 in VN."}, "notes": ["The spectrum is that of independent particles, without local fields or spin–orbit coupling. The free electrons' damping isn't calculated, but taken as 0.1 eV. The transitions between bands are smeared by 0.1 eV, and their lifetimes, which would smooth peaks and dips, are left out.", "A reflectance is a flat surface's at normal incidence, and the colour is that of its mirror reflection in daylight. They and ε are means over polarisations. The film is free-standing and has that mean ε, and the sunlight is AM1.5G. The sphere is far smaller than the wavelength, and a value for a range is a mean over photon energy.", "The lowest plasmon is taken as the first energy at which ε₁ rises through zero with an ε₂ under 2, or under 5 if that zero is sharp. The strongest peak of energy loss can lie far higher. Over 8 eV ε₁ often grazes zero, so the plasmon can be many eV wide, and another zero could have counted. Its energy hasn't been tested against measurement."], "values": {"unscreened_plasma_energy_of_free_electrons_eV": 5.01, "least_unscreened_plasma_energy_over_polarisations_eV": 4.5, "polarisation_of_plasmon_and_onset": "across c", "lowest_plasmon_eV": 10.77, "interband_onset_eV": null, "reflectance_percent": {"450 nm": 53, "550 nm": 68, "633 nm": 74, "650 nm": 74}, "permittivity_at_633_nm": {"ε1": -14, "ε2": 12}, "interband_ε2": {"0.5 eV": 39, "0.75 eV": 39, "1 eV": 62, "1.25 eV": 42, "1.5 eV": 25, "2 eV": 11, "3 eV": 5.2, "5 eV": 7.7}, "plasmonic_quality_−ε1/ε2_at_633_nm": 1.2, "colour_CIELAB": {"L*": 86, "a*": 0, "b*": 13, "C*": 13}, "sunlight_absorbed_by_an_opaque_piece_percent": 32, "daylight_through_a_10_nm_film_percent": 39, "width_of_hyperbolic_range_eV": 0.0, "absorption_of_a_small_sphere_in_water_um2_per_um3": {"400 to 700 nm": 33, "700 to 1350 nm": 3.2}, "mean_interband_ε2_from_800_to_2500_nm": 43}, "structure": {"cell": {"a": 3.375, "c": 14.067}, "sites": [["Ca", "1a", 0, 0, 0], ["Ca", "2g", 0, 0, 0.2528], ["Sc", "1b", 0, 0, 0.5], ["Pt", "2h", 0.5, 0.5, 0.128], ["Pt", "2h", 0.5, 0.5, 0.3946]], "relaxed_in": "r²SCAN", "starting_structure": "a calculated one from the Alexandria database"}, "ground_state": {"method": "r²SCAN", "program": "dft", "energy_above_hull_meV_per_atom": 28, "magnetic_order": "none"}, "notes_on_the_results": {"notes": ["The free electrons' plasma energy is 5.01 eV (5.2 across c and 4.5 along c). The plasmon is given for light polarised across c, where the crystal conducts best. That polarisation's ε₁ first rises through zero at 0.82 eV, but with an ε₂ of 57 that is too damped to count as a plasmon. The lowest zero that is sharp, or has little loss, is the plasmon at 10.77 eV. By axis, the lowest plasmons are: none under 8 eV (a zero at 0.82 eV is too damped) across c and 6.13 eV (a zero at 0.72 eV is too damped) along c.", "Up to 8 eV, the mean ε₂ of the transitions between bands has local peaks of 62 at 1.0 eV and 8.0 at 5.6 eV. For light polarised across c, the ε₂ of the transitions between bands is already over 1 at 0.3 eV, the lowest energy that is looked at, so no onset is given. A clear window, in which it stays under 1 just above the plasmon, is looked for only where the plasmon lies under 5 eV.", "At 633 nm, by axis, ε is −15 + 9.9i across c and −11 + 15i along c. Depending on the polarisation, it reflects 77% across c and 67% along c, a contrast of 11 points by the unrounded values.", "Between 0.5 and 5 eV, a small sphere of it in water absorbs with its most prominent peak at 3.08 eV, where its cross-section for each volume is 61 μm² per μm³ and ε is −1.7 + 4.5i for the polarisation that absorbs most. The sphere's plasmon needs ε₁ near −3.5 and a small ε₂.", "From 6.14 eV to 6.50 eV, ε₁ is negative for one polarisation and positive for another, and that is the widest of several such stretches. But to count as hyperbolic it has to be larger in size than ε₂ in both, and no such range is 0.05 eV wide. Within that stretch it comes nearest at 6.28 eV, where ε is −1.7 + 5.7i across c and 1.0 + 5.7i along c."]}, "run_times": {"this_property": ["r²SCAN single point with independent-particle optics (8 atoms, 507 k-points, 144 bands, k·p interpolation between the k-points): 93 s on 4 vCPUs (AMD EPYC)."]}}